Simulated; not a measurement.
{"formula": "LiUO2(AsO4)", "space_group": "P-1", "property": "Bader charges", "method": {"name": "r²SCAN, with Bader's analysis of the density", "program": "our DFT code", "known_error": "In our tests on over 100 crystals, our DFT code's and VASP's mean charges of an element differed by 0.01 e in the median, and by about 0.3 e at most, in perchlorates, where our DFT code's match a calculation with all the electrons."}, "notes": ["Sites are numbered by element in the order of the structure's list, and are given only where an element's atoms differ by 0.05 e or more.", "A Bader charge is not an oxidation state: in a salt it's usually smaller, and in an alloy it also counts how the atoms share the space.", "Our own script averages the atoms' charges, and gives any maximum of the density on a bond between two like atoms of a non-metal or metalloid to those atoms.", "The values leave out spin–orbit coupling.", "The remaining notes are on the crystal's structure and ground state.", "Where empty 5f levels set the gap, that in r²SCAN can be far narrower than a hybrid functional's, and we haven't tested it against measurement.", "With spin–orbit coupling a gap in r²SCAN is usually too narrow, so it needn't be nearer the real one than the gap without."], "caution": "The crystal's structure or ground state is in some doubt; see the notes after the results.", "values": {"mean_charges_e": {"Li": 0.92, "U": 3.09, "As": 2.86, "O": -1.14}, "charges_of_unlike_sites_e": {"O1": -0.98, "O2": -0.97, "O3": -1.24, "O4": -0.94, "O5": -0.91, "O6": -1.25, "O7": -1.26, "O8": -1.24, "O9": -1.25, "O10": -1.26, "O11": -1.19, "O12": -1.24}, "mean_basin_volumes_Å3": {"Li": 3.4, "U": 15.0, "As": 7.8, "O": 16.5}}, "structure": {"cell": {"a": 5.13, "b": 10.116, "c": 11.156, "alpha": 65.22, "beta": 76.4, "gamma": 75.86}, "sites": [["Li", "2i", 0.0422, 0.4077, 0.208], ["Li", "2i", 0.0447, 0.8793, 0.267], ["U", "2i", -0.0017, 0.2212, 0.0198], ["U", "2i", 0.482, 0.2974, 0.4835], ["As", "2i", 0.432, 0.6071, 0.2301], ["As", "2i", 0.4337, 0.0837, 0.2832], ["O", "2i", 0.1573, 0.2726, 0.5878], ["O", "2i", 0.1894, 0.6826, 0.6168], ["O", "2i", 0.2157, 0.7583, 0.1514], ["O", "2i", 0.2259, 0.6192, 0.9646], ["O", "2i", 0.2275, 0.064, 0.0055], ["O", "2i", 0.2301, 0.2153, 0.1754], ["O", "2i", 0.2423, 0.9395, 0.7956], ["O", "2i", 0.2495, 0.3906, 0.8556], ["O", "2i", 0.3218, 0.4484, 0.2697], ["O", "2i", 0.3225, 0.9196, 0.3469], ["O", "2i", 0.4224, 0.1408, 0.4054], ["O", "2i", 0.4341, 0.5943, 0.3861]], "relaxed_in": "r²SCAN", "starting_structure": "a calculated one from the Materials Project"}, "ground_state": {"method": "r²SCAN", "program": "our DFT code", "energy_above_hull_meV_per_atom": 0, "magnetic_order": "none"}, "notes_on_the_results": {"notes": ["The remaining notes are on the crystal's structure and ground state.", "The ground state's band edges weren't searched for again with spin–orbit coupling, so its gap with that may be too wide."]}, "run_times": {"this_property": ["Our DFT code, r²SCAN single point with Bader charges (36 atoms, 84 k-points): 43 s on 16 vCPUs (AMD EPYC)."]}}